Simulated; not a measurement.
{"formula": "Ba3SiBr2", "space_group": "C2/m", "property": "spin–orbit splittings at the band edges", "method": {"name": "r²SCAN with spin–orbit coupling", "program": "dft", "known_error": "In our tests on 11 semiconductors with no atom heavier than tellurium, r²SCAN's split-off energies were typically 5% under the measured ones (in Carrier and Wei, arXiv:cond-mat/0403409), while its gaps are usually too narrow, and its spin splittings have had only one test against measurement (Sakano et al., arXiv:1205.3005)."}, "notes": ["The bands, and so the gap, were made self-consistent with spin–orbit coupling, with no atom moved.", "The crystal has an inversion, which with time reversal keeps every level twofold, so no band's spins are split.", "Coordinates of k are in the reciprocal axes of the conventional cell."], "caution": "The crystal's structure or ground state is in some doubt; see the notes after the results.", "structure": {"cell": {"a": 8.362, "b": 14.45, "c": 8.211, "beta": 109.58}, "sites": [["Ba", "4i", 0.2787, 0, 0.775], ["Ba", "8j", 0.2459, 0.3226, 0.7697], ["Si", "4g", 0, 0.332, 0], ["Br", "2a", 0, 0, 0], ["Br", "2d", 0, 0.5, 0.5], ["Br", "4h", 0, 0.1567, 0.5]], "relaxed_in": "r²SCAN+rVV10", "starting_structure": "a calculated one from the Alexandria database"}, "values": {"r²SCAN_gap_without_the_coupling_eV": 0.25, "r²SCAN_gap_with_the_coupling_eV": 0.25, "valence_top_at": "near k = (0.67, 0, −0.29)", "conduction_bottom_at": "zone-boundary point k = (0.5, 0.5, −0.5)", "valence_spin_splitting_meV": 0, "valence_spin_splitting_coefficient_α_eV_Å": 0, "conduction_spin_splitting_meV": 0, "conduction_spin_splitting_coefficient_α_eV_Å": 0}, "ground_state": {"method": "r²SCAN+rVV10", "program": "dft", "energy_above_hull_meV_per_atom": 0, "magnetic_order": "none"}, "notes_on_the_results": {"notes": ["Without the coupling, neither edge is a threefold level that lies clear of the other bands, so no split-off energy is given.", "The remaining notes are on the crystal's structure and ground state.", "In r²SCAN+rVV10, a gap as narrow as this crystal's is often half the real one, or less."]}, "run_times": {"this_property": ["r²SCAN single point, 2 runs (12 atoms): 17 s (3×3×3 k-mesh) and 37 s (100 k-points) on 4 vCPUs (Intel Xeon).", "r²SCAN single point with band energies, 3 runs (12 atoms, 60 k-points): from 8 s (bands at 34 k-points) to 30 s (bands at 120 k-points) on 16 vCPUs (Intel Xeon), summing to 52 s.", "r²SCAN+SOC single point with band energies (12 atoms, 36 k-points, with a search for the band edges over many further k-points): 21 s on 16 vCPUs (Intel Xeon).", "Together these used 23 vCPU-minutes."]}}